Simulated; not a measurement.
{"step": "HCl* → Cl* + H*", "covered_by": "Cl*, 6 in the cell, or 4.8 a nm²", "face": "tetragonal MoSi₂(112)", "about": "Part of a network of reactions for the thermal atomic layer deposition of MoSi2 on itself. The slab was cut from the crystal at rev-vdW-DF2's lattice (a = 3.215, c = 7.867 Å), and is 8.3 Å thick, with its lowest 57% of atoms held and Si outermost. In rev-vdW-DF2 it had the lowest surface energy of 19 endings of 9 low-index faces that aren't polar, each in its smallest cell, at chemical potentials midway between those of the film's equilibria with its two neighbouring solids. In rev-vdW-DF2's tests of this slab with Cl, CO and an adatom, a finer k-mesh than the energies' moved an energy of adsorption by up to 0.02 eV (1.8%), a wider cell (where the site was the same) by 0.03 eV (2.3%), and more held layers by 0.09 eV (7.4%), where the percentages are of those energies' mean size. Its outer atoms shift off their symmetric places, in patterns that lie within 0.02 eV a cell of one another. The film is taken to be this form of the crystal, though it may grow in another, or be amorphous.", "method": "Plane-wave PAW DFT in our DFT code. rev-vdW-DF2 made the structures and vibrations, from starts that learned potentials proposed, and r²SCAN+rVV10, optB88-vdW and RPBE are single points on those structures. optB88-vdW is close kin to rev-vdW-DF2, so their agreement shows little. RPBE has no dispersion, so it binds large fragments too weakly, to the slab and to each other. A star marks what is adsorbed. Energies are electronic, with no zero-point energy unless they say so. PET-MAD ran with D3 dispersion. The slab is Mo24Si60, with its lowest 48 atoms held, in a cell of 1.24 nm² by 25 Å, with a dipole correction. Its k-mesh is 2×2 shifted for structures and 3×3 for energies, which are extrapolated from a Gaussian smearing of 0.2 eV. Each energy had a search for lower electronic states. rev-vdW-DF2's also tested for a magnet, and the other methods have spin only where it found one. In a bond or a structure the slab's atoms are marked (s) and the layer's (l), and z is from the slab's highest atom under the layer alone. Atoms count as bonded within 1.22 times the sum of their covalent radii plus 0.1 Å, and hollows of different stacking aren't told apart. Wavenumbers are with the slab held still, so by the reduced mass the stretch of a bond to one of its atoms is too low, by up to about half where that atom is much the lighter. The layer is held still too, so the stretch of a heavy atom's bond to one of its light atoms can be several times too low. The layer's copies are spectators, and whatever the equation names is added to them. Every structure has that same count, which stay whole on the slab but are arranged anew, and its energy is taken against the layer alone, as its own search arranged it, which needn't be the lowest way. What is added can squeeze the spectators into the rest of a small cell, which can cost more than on a wide face at this coverage. Only a metal atom that is added, bare or in a complex, may bond to spectators, and not if one of its ligands is their like. Any other bond to one counts as another species, and so as another step. Whether such a layer would form, or last at a process's temperature, isn't tested here. Each reactant and product is at its lowest found, in a cell of its own with the whole layer.", "the_layer_alone_in_rev-vdW-DF2": {"copies_by_their_bonds": {"Cl to 1 Si": 6}}, "search": "The learned potential PET-MAD began 18 scans and 40 guesses with the bonds half made, tried tops in 112 further arrangements of the spectators, and refined the lowest. DFT tried 2 of its lowest paths, and a lower one may exist. Moves between sites, of the spectators too, are taken to be faster than the step.", "known_errors": ["Against 15 barriers of small molecules on Ru, Rh, Ir and NiAl, derived from measurements (three are those of functionals that match molecular beams, one of them RPBE), the mean absolute error was 0.41 eV (46% of the mean size) in rev-vdW-DF2, 0.50 (55%) in r²SCAN+rVV10, 0.35 (39%) in optB88-vdW and 0.16 (18%) in RPBE. On average rev-vdW-DF2 put the 7 from the gas 0.56 eV (77%) too low, the 5 splittings on the surface 0.29 eV (31%) too low and the 3 recombinations 0.28 eV (22%) too high. In rev-vdW-DF2, 29 differences between them of over 0.2 eV (0.87 on average) were 58% off, and 86% had the right sign. So rev-vdW-DF2 missed our pass mark (0.2 eV and 25%, with differences under 50% off and 85% right in sign). RPBE met it. Trends between faces are barely tested. No measured case had a halogen, a precursor or a large ligand, or was on Mo or a silicide.", "That check is of clean faces. Among spectators only two values were checked, water's binding among O on Ru and CO's barrier to burning among O on Rh (with 0.44 of a layer, against the measured 0.5), and the mean absolute error was 0.18 eV (20% of the mean size) in rev-vdW-DF2, 0.33 (37%) in r²SCAN+rVV10, 0.18 (21%) in optB88-vdW and 0.27 (30%) in RPBE. These are too few for a pass.", "A lower arrangement may exist. A fragment that is no step's reactant has seldom had such a start.", "Of 161 random states and tops on covered faces, a search twice as long from another seed found one lower by over 0.1 eV for 29 (18%), by 1.12 eV at most, and only a higher one for 25. It found one for 1 of the 2 that had none.", "In 14 random cases with no spin in the narrower cells, VASP's r²SCAN+rVV10 gave the saddles' heights over their two ends within 0.008 eV of this program's on average (1.0% of their mean size), and 0.04 eV at worst."], "outcome": "The top is a saddle that was converged on DFT's forces, with a negative curvature along its mode. DFT relaxations from its two sides gave the structures before and after it. Those could stop at 0.05 eV/Å, so either may be a shelf and no true minimum.", "top_above_the_reactants_eV": {"covered": {"rev-vdW-DF2": 0.53, "r²SCAN+rVV10": 0.47, "optB88-vdW": 0.56, "RPBE": 0.78, "range": "0.31 eV, 53% of their mean size (0.09 eV without RPBE)"}, "clean": {"rev-vdW-DF2": 0.21, "r²SCAN+rVV10": 0.24, "optB88-vdW": 0.25, "RPBE": 0.28}}, "top_above_the_free_molecule_eV": {"covered": {"rev-vdW-DF2": 0.3, "r²SCAN+rVV10": 0.23, "optB88-vdW": 0.28, "RPBE": 1.08, "range": "0.85 eV, 180% of their mean size (0.07 eV without RPBE)", "signs": "agree"}, "clean": {"rev-vdW-DF2": -0.06, "r²SCAN+rVV10": -0.05, "optB88-vdW": -0.05, "RPBE": 0.29}}, "top_above_the_products_eV": {"covered": {"rev-vdW-DF2": 1.43, "r²SCAN+rVV10": 1.55, "optB88-vdW": 1.48, "RPBE": 1.42, "range": "0.13 eV, 9% of their mean size (0.12 eV without RPBE)"}, "clean": {"rev-vdW-DF2": 1.96, "r²SCAN+rVV10": 2.19, "optB88-vdW": 2.05, "RPBE": 2.02}}, "reaction_energy_eV": {"covered": {"rev-vdW-DF2": -0.89, "r²SCAN+rVV10": -1.08, "optB88-vdW": -0.92, "RPBE": -0.64, "range": "0.44 eV, 50% of their mean size (0.19 eV without RPBE)", "signs": "agree"}, "clean": {"rev-vdW-DF2": -1.75, "r²SCAN+rVV10": -1.94, "optB88-vdW": -1.8, "RPBE": -1.74}}, "rise_of_the_top_from_the_clean_face_eV": {"rev-vdW-DF2": 0.36, "r²SCAN+rVV10": 0.28, "optB88-vdW": 0.34, "RPBE": 0.78, "range": "0.50 eV, 114% of their mean size (0.08 eV without RPBE)", "signs": "agree"}, "rates": {"about": "By transition-state theory, at kT/h over the highest in free energy of the top and the two sides, with no tunnelling, diffusion or count of equivalent paths. Where two fragments meet, a constant is per site, and is to be multiplied by both coverages. The adsorbate's atoms vibrate harmonically on a rigid slab, with imaginary modes and those under 50 cm⁻¹ raised to that, which understates the entropy of what is loosely bound. They leave out the layer's own vibrations and the entropy of its arrangements.", "°C": [200, 300, 400], "forward": {"rev-vdW-DF2_zero_point_change_to_the_top_eV": -0.11, "rev-vdW-DF2_prefactor_over_the_top_at_300_°C_per_s": "2.6e+12", "log10_rate_constant_per_s": {"rev-vdW-DF2": [7.9, 8.7, 9.3], "r²SCAN+rVV10": [8.5, 9.2, 9.7], "optB88-vdW": [7.6, 8.4, 9.1], "RPBE": [5.2, 6.5, 7.4], "range": [3.3, 2.7, 2.3], "range_without_RPBE": [0.9, 0.8, 0.6]}}, "backward": {"rev-vdW-DF2_zero_point_change_to_the_top_eV": -0.09, "rev-vdW-DF2_prefactor_over_the_top_at_300_°C_per_s": "1.2e+13", "log10_rate_constant_per_s": {"rev-vdW-DF2": [-1.3, 1.3, 3.1], "r²SCAN+rVV10": [-2.6, 0.2, 2.2], "optB88-vdW": [-1.8, 0.8, 2.7], "RPBE": [-1.2, 1.3, 3.1], "range": [1.4, 1.1, 0.9], "range_without_RPBE": [1.3, 1.1, 0.9]}}, "from_the_gas": {"about": "Of an ideal gas that is trapped at every collision, and then either leaves or takes this step, on 15 sites a nm². It assumes a free way to where the path begins, which may be a ready hole in the layer, so the real chance may be orders of magnitude lower.", "collisions_per_site_and_s_at_10_Pa": [13000.0, 12000.0, 11000.0], "log10_chance_per_collision_if_the_way_in_is_free": {"rev-vdW-DF2": [-4.9, -4.4, -4.0], "r²SCAN+rVV10": [-4.1, -3.7, -3.4], "optB88-vdW": [-4.7, -4.2, -3.8], "RPBE": [-13.1, -11.2, -9.7], "range": [9.0, 7.5, 6.3], "range_without_RPBE": [0.8, 0.7, 0.6]}}}, "in_rev-vdW-DF2": {"apart": {"HCl*": "no bond to the slab", "Cl*": "Cl to 1 Si", "H*": "H to 1 Mo and 1 Si"}, "along_the_path": {"before": {"eV_against_the_top_on_the_structures_mesh": -0.32, "parting_Cl1–H2_Å": 1.32, "bonded": "no bond to the slab"}, "top": {"eV_against_the_top_on_the_structures_mesh": 0.0, "parting_Cl1–H2_Å": 1.49, "bonded": "Cl to 1 Si"}, "after": {"eV_against_the_top_on_the_structures_mesh": -1.39, "parting_Cl1–H2_Å": 3.16, "bonded": "Cl to 1 Si; H to 1 Mo and 1 Si"}}, "at_the_top": {"bonds_to_the_slab_Å": {"Cl1–Si(s)": [2.44]}, "own_bonds_Å": {"Cl1–H2": 1.49}, "bader_charge_e": -0.2, "bader_charges_e": {"Cl1": -0.41, "H2": 0.2}, "work_function_eV": {"the_layer_alone": 5.84, "with_it": 5.51}, "wavenumbers_cm-1": "702i 66 91 270 470 970", "to_the_nearest_spectators_Å": ["Cl1–Cl(l) 3.74", "Cl1–Cl(l) 3.90", "Cl1–Cl(l) 4.61"], "structure_Å": "Cl1 0.00 0.00 2.10; H2 -0.79 -0.65 1.02; Si(s) 0.77 0.52 -0.15; Cl(l) -2.57 -2.72 2.11; Cl(l) 3.08 2.35 2.61; Cl(l) -2.53 3.86 2.08"}}, "notes": ["In RPBE the reactant lies above the free molecule at this structure, so barriers and rates from that state mean little there."], "notes_on_the_results": {"doubts": ["Cl*, with the layer, moves an atom of the slab by about 1.36 Å, so it doesn't simply lie on the face as that was cut.", "The top, with the layer, moves an atom of the slab by about 1.34 Å, so it doesn't simply lie on the face as that was cut."]}, "run_times": ["a search for a fragment's layers with the learned potential PET-MAD (102 atoms): 1,778 s on 16 vCPUs (AMD EPYC).", "anneals by molecular dynamics, and relaxations with a learned potential, and not DFT (90 atoms): 94 s on one shared H100.", "relaxations with a learned potential, and not DFT (90 atoms): 1 s on one shared H100.", "rev-vdW-DF2 relaxation of a slab in our DFT code, 5 runs (90 atoms): 42 to 78 s each on 16 vCPUs (AMD EPYC).", "rev-vdW-DF2 single point on a slab in our DFT code, with a search for lower electronic states, 3 runs (90 to 92 atoms): 78 to 379 s each on 16 vCPUs (AMD EPYC, Intel Xeon).", "a search for a fragment's poses with the learned potential PET-MAD (86 atoms): 168 s on 16 vCPUs (AMD EPYC).", "a search for a step's saddles with the learned potential PET-MAD, 2 runs (86 to 92 atoms): 1,138 to 1,699 s each on 16 vCPUs (AMD EPYC).", "a search for a fragment's poses among spectators with the learned potential PET-MAD (92 atoms): 218 s on 16 vCPUs (Intel Xeon).", "rev-vdW-DF2 search for a saddle and its ends in our DFT code, with the learned potential PET-MAD choosing the steps (92 atoms): 1,345 s on 16 vCPUs (Intel Xeon).", "r²SCAN+rVV10 single point on a slab in our DFT code, with a search for lower electronic states, 2 runs (90 to 92 atoms): 88 to 170 s each on 16 vCPUs (AMD EPYC).", "optB88-vdW single point on a slab in our DFT code, with a search for lower electronic states, 2 runs (90 to 92 atoms): 33 to 76 s each on 16 vCPUs (AMD EPYC, Intel Xeon).", "RPBE single point on a slab in our DFT code, with a search for lower electronic states, 2 runs (90 to 92 atoms): 20 to 49 s each on 16 vCPUs (AMD EPYC).", "rev-vdW-DF2 force constants of an adsorbate by finite differences in our DFT code (92 atoms): 384 s on 16 vCPUs (Intel Xeon)."]}